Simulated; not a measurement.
{"compound": "Lu(hmds)(C5Me5)2", "formula": "C26H48LuNSi2", "g_per_mol": 605.8, "ligands_with_charges_guessed_from_their_bond_lengths": {"hmds": "C[Si](C)(C)[N-][Si](C)(C)C, bound by 1 N in the start", "C5Me5": "Cc1c(C)c(C)[c-](C)c1C, bound by 5 C in the start"}, "crystal": "This packing is hypothetical. The start is the measured structure of La(hmds)(C5Me5)2 (at 155 K, William J. Evans et al., 2009, doi:10.1021/ja808763y; COD 4103945), with its La replaced by Lu. A real crystal of the compound, if there is one, may pack or join in another way, which would probably make it less volatile. As it's used here, it's in P-3 and is made of molecules, with 6 C26H48LuNSi2 in a primitive cell.", "method": "Plane-wave PAW DFT in VASP 6.6.1, at 520 eV, without spin–orbit coupling. rev-vdW-DF2 relaxed the crystal, with its cell and in its starting symmetry unless a mode at Γ proved clearly unstable, and the free molecule. r²SCAN-D4, r²SCAN+rVV10 and, in all but the dearest crystals, PBE0-D4 are single points on those structures. The compound is taken to stay this crystal and to evaporate whole: melting, other crystal forms, the loss of a ligand and decomposition weren't calculated, so a value doesn't show that it can be sublimed. Each molecule is in a cube that keeps it over 9 Å from its images, with a dipole correction. The crystal's k-mesh is 1×1×1 for its energies, in a primitive cell of 15.8×17.3×17.3 Å, and repeats over at least 10.5 Å for its relaxation. PBE0's exact exchange is cut off at 7 Å in both phases. No larger or smaller molecule was tried in the vapour. Its vibrations weren't calculated, so it has no vapour pressure, and the crystal's stability is untested.", "known_errors": ["In a check against measurements, rev-vdW-DF2 met our marks for enthalpies and temperatures, but missed our mark for changes between like compounds. They're mostly halides, carbonyls, cyclopentadienyls and β-diketonates, with no amide or alkoxide. Some vibrations, single points and gases' shapes were redone after its first scores.", "On 69 measured crystals the enthalpy's mean error was 13% in rev-vdW-DF2, 13% in r²SCAN-D4, 19% in r²SCAN+rVV10 and 11% in PBE0-D4, with biases of +8%, +3%, +17% and +3%. Part of that is the measurements', as two of one compound differ by 13% on average, in the 39 that have several. In rev-vdW-DF2 the change between 92 like pairs was off by 14 kJ/mol (81% of its mean size), with the right sign in 40 of the 53 changes of 10 kJ/mol or more.", "On 29, the kelvins at which a measured pressure is reached were off by 8%, 12%, 8% and 12%, in that order of methods, and the pressures by a mean 1.0, 1.6, 1.0 and 1.7 powers of ten. For the 16 metal-organics, hypothetical packings included, log10 of the calculated pressure over the measured one averaged +1.2, +1.9, +0.1 and +2.4, and 9 M(acac)3's entropies of sublimation were 12 to 20% too high, which r²SCAN+rVV10's high enthalpies offset.", "Hypothetical packings were off by 24% in 25 enthalpies and 15% in 6 temperatures, in rev-vdW-DF2. The worst temperature, ZrBr4's, was off by -44%.", "A second DFT program, our DFT code, repeated 44 early crystals' static energies on the same structures. It differed by a mean 1.5% in r²SCAN+rVV10, but was always lower in rev-vdW-DF2: by 4 to 7% for compounds with carbon, and by up to 18% for halides.", "In small crystals, 680 eV (six tested) or finer grids (five) moved the static energies by 0.6% at most. Another 3 Å on the least vacuum and the mesh's least repeat (eleven) moved them by up to 0.3%, or 2% in SbI3. A larger cell for the vibrations moved six crystals' entropies by up to 1.6%, and their lowest optical modes by up to 7%, but in 39 whose first cell had forces of over 0.04 eV/Å it moved the entropy by up to 6%, and in 17 of those a low mode by 10 to 58%. ", "For a random 30 early molecules of over 35 atoms, a longer search of the gas's shapes, from another seed, gained at most 0.6 kJ/mol (0.3% of the static energy). "], "spin": {"net_unpaired_electrons": "0", "about": "No other spin of the crystal's own molecule was calculated. The 4f shell of Lu is held in the core, and isn't counted."}, "sublimation": [{"change": "Lu(hmds)(C5Me5)2, crystal → Lu(hmds)(C5Me5)2, gas", "static_energy_kJ_per_mol": {"rev-vdW-DF2": 147.0, "r²SCAN-D4": 126.3, "r²SCAN+rVV10": 151.3, "PBE0-D4": 118.6, "range": "32.7 kJ/mol, 24% of their mean size"}, "enthalpy_at_298_K_kJ_per_mol_guessed_as_2RT_less": {"rev-vdW-DF2": 142.0, "r²SCAN-D4": 121.3, "r²SCAN+rVV10": 146.4, "PBE0-D4": 113.6, "range": "32.8 kJ/mol, 25% of their mean size"}}], "parts_of_the_first_static_energy_kJ_per_mol": {"parting_the_rigid_molecules_in_rev-vdW-DF2": 155.7, "their_relaxing_in_the_gas_in_rev-vdW-DF2": -8.7, "the_D4_term_of_r²SCAN-D4": 94.3, "the_D4_term_of_PBE0-D4": 146.4}, "in_rev-vdW-DF2": {"mean_bonds_Å": {"relaxed_crystal": {"Lu–N": 2.194, "Lu–C": 2.648}, "gas": {"Lu–N": 2.209, "Lu–C": 2.63}}, "crystal": {"density_g_per_cm3": 1.482, "short_contacts_between_molecules_Å": {"C···H": 2.51, "H···H": 2.15, "C···C": 3.48}, "space_group": "P-3", "hall_symbol": "-P 3", "cell_Å_and_degrees": [17.276, 17.276, 15.762, 90.0, 90.0, 120.0], "fractional_sites": "Lu 0.2934 0.9581 0.7600; Si 0.4247 0.1514 0.6324; Si 0.4001 0.1518 0.8244; N 0.3809 0.0995 0.7281; C 0.2816 0.7681 0.6320; C 0.2309 0.7197 0.8304; C 0.4658 0.9482 0.6270; C 0.3716 0.8739 0.9393; C 0.5226 0.0182 0.8140; C 0.0851 0.7487 0.7101; C 0.1038 0.8295 0.8995; C 0.1372 0.9009 0.5808; C 0.1434 0.0265 0.8782; C 0.1741 0.0777 0.6822; C 0.3672 0.0666 0.5453; C 0.4085 0.2502 0.6097; C 0.5499 0.2004 0.6252; C 0.3460 0.2224 0.8403; C 0.5206 0.2274 0.8550; C 0.3241 0.8287 0.7070; C 0.2995 0.8079 0.7940; C 0.4071 0.9114 0.7039; C 0.3662 0.8784 0.8444; C 0.4333 0.9418 0.7889; C 0.1255 0.8448 0.7347; C 0.1292 0.8799 0.8173; C 0.1482 0.9153 0.6749; C 0.1504 0.9711 0.8083; C 0.1611 0.9926 0.7203; C 0.3548 0.0591 0.9089; H 0.2517 0.7938 0.5859; H 0.3316 0.7588 0.5966; H 0.2287 0.7015 0.6521; H 0.1888 0.6717 0.7815; H 0.1864 0.7252 0.8773; H 0.2649 0.6889 0.8642; H 0.5215 0.9341 0.6302; H 0.4290 0.9178 0.5678; H 0.4964 0.0210 0.6205; H 0.3109 0.8642 0.9721; H 0.3805 0.8170 0.9581; H 0.4288 0.9346 0.9658; H 0.5217 0.0464 0.8764; H 0.5477 0.0730 0.7674; H 0.5726 0.9963 0.8185; H 0.1211 0.7389 0.6574; H 0.0156 0.7226 0.6882; H 0.0829 0.7065 0.7631; H 0.0479 0.8324 0.9304; H 0.1592 0.8563 0.9461; H 0.0818 0.7584 0.8896; H 0.0669 0.8516 0.5657; H 0.1783 0.8746 0.5536; H 0.1543 0.9628 0.5466; H 0.1241 0.0736 0.8519; H 0.2052 0.0666 0.9149; H 0.0912 0.9834 0.9242; H 0.1568 0.0693 0.6143; H 0.1310 0.0995 0.7135; H 0.2437 0.1328 0.6879; H 0.3621 0.0018 0.5595; H 0.2989 0.0545 0.5360; H 0.4026 0.0896 0.4842; H 0.3383 0.2307 0.5976; H 0.4325 0.2982 0.6630; H 0.4478 0.2870 0.5534; H 0.5727 0.1527 0.6397; H 0.5838 0.2568 0.6697; H 0.5742 0.2272 0.5609; H 0.3506 0.2432 0.9073; H 0.3822 0.2839 0.8022; H 0.2754 0.1893 0.8212; H 0.5609 0.1944 0.8507; H 0.5256 0.2520 0.9206; H 0.5518 0.2866 0.8133; H 0.4043 0.0396 0.9255; H 0.2884 0.9973 0.9023; H 0.3447 0.0895 0.9662"}, "gas": {"Lu(hmds)(C5Me5)2": {"search": "The learned potential OrbMol-v2 relaxed 40 shaken starts, with any groups turned, and no other isomer tried. DFT relaxed the shape that it has in the crystal's start, and the potential's lowest. They ended within 0.3 kJ/mol. One ring was then turned halfway to its next atom and it was relaxed again, which gained under 0.3 kJ/mol, if anything.", "ligand_atoms_at_bonding_distance": "Lu has 10 C and 1 N", "dipole_D": 2.17, "structure_Å": "Lu 0.243 0.263 0.172; Si -1.748 -2.082 0.882; Si -1.735 -1.651 -2.114; N -1.200 -1.260 -0.521; C 1.837 -2.742 -1.210; C 2.021 -2.501 1.961; C 2.827 0.045 -2.433; C 2.958 0.384 2.702; C 3.711 1.861 -0.067; C 1.347 3.578 1.672; C 0.951 3.519 -1.554; C -1.116 2.269 2.975; C -1.853 2.272 -2.116; C -3.190 1.465 0.618; C -1.023 -1.134 2.385; C -3.614 -2.117 1.183; C -1.279 -3.912 1.011; C -1.638 -3.496 -2.530; C -0.659 -0.743 -3.385; C 2.093 -1.484 -0.440; C 2.139 -1.374 0.977; C 2.512 -0.232 -0.990; C 2.608 -0.061 1.310; C 2.876 0.628 0.095; C 0.309 2.826 0.895; C 0.124 2.810 -0.519; C -0.851 2.248 1.497; C -1.159 2.236 -0.786; C -1.769 1.906 0.458; C -3.554 -1.223 -2.429; H 1.038 -3.348 -0.760; H 1.542 -2.535 -2.249; H 2.748 -3.368 -1.249; H 1.313 -3.275 1.639; H 1.708 -2.156 2.959; H 3.002 -2.995 2.091; H 2.292 -0.633 -3.111; H 2.576 1.076 -2.729; H 3.908 -0.084 -2.628; H 2.106 0.323 3.404; H 3.757 -0.249 3.128; H 3.322 1.420 2.719; H 3.741 2.474 0.843; H 3.377 2.498 -0.897; H 4.754 1.569 -0.294; H 2.156 3.951 1.032; H 1.802 2.980 2.477; H 0.886 4.457 2.159; H 1.260 2.867 -2.388; H 1.860 3.956 -1.121; H 0.375 4.348 -2.001; H -1.209 3.311 3.334; H -0.308 1.805 3.566; H -2.054 1.758 3.236; H -2.477 3.182 -2.198; H -2.518 1.412 -2.269; H -1.142 2.295 -2.955; H -3.390 1.063 1.623; H -3.881 2.315 0.469; H -3.462 0.689 -0.111; H 0.002 -0.700 2.327; H -1.706 -0.341 2.717; H -0.922 -1.848 3.221; H -4.086 -1.125 1.156; H -4.113 -2.749 0.431; H -3.820 -2.567 2.170; H -0.257 -4.148 0.686; H -1.963 -4.510 0.388; H -1.394 -4.265 2.051; H -1.887 -3.648 -3.594; H -0.637 -3.918 -2.356; H -2.359 -4.085 -1.941; H -1.247 -0.458 -4.273; H 0.165 -1.387 -3.731; H -0.211 0.182 -2.987; H -3.807 -0.168 -2.247; H -4.212 -1.832 -1.789; H -3.815 -1.450 -3.478"}}}, "run_times": ["r²SCAN single point on a molecule, to choose its spin, in VASP (78 atoms): 78 s on 32 vCPUs (AMD EPYC).", "rev-vdW-DF2 relaxation of a crystal and its cell in VASP (468 atoms): 10,074 s on 32 vCPUs (AMD EPYC).", "single points on a crystal, up to r²SCAN+rVV10, in VASP (468 atoms): 3,160 s on 32 vCPUs (AMD EPYC).", "single points on a crystal, up to PBE0, in VASP (468 atoms): 4,297 s on 32 vCPUs (Intel Xeon).", "rev-vdW-DF2 single point on a molecule in its crystal's shape, in VASP (78 atoms): 188 s on 32 vCPUs (AMD EPYC).", "a search of a molecule's shapes, with the learned potential OrbMol-v2 (78 atoms): 798 s on 8 vCPUs (AMD EPYC).", "rev-vdW-DF2 relaxation of a molecule in VASP, 3 runs (78 atoms): 904 to 2,288 s each on 32 vCPUs (AMD EPYC).", "single points on a molecule, up to r²SCAN+rVV10, in VASP (78 atoms): 699 s on 32 vCPUs (AMD EPYC).", "single points on a molecule, up to PBE0, in VASP (78 atoms): 934 s on 32 vCPUs (AMD EPYC)."]}